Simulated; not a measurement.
{"formula": "KLiP2O6", "space_group": "P2_1/c", "property": "electric field gradients and quadrupole couplings", "method": {"name": "r²SCAN", "program": "dft", "known_error": "In our tests on 74 crystals, 83 quadrupole couplings of various elements lay typically 10% from the measured ones, and within 25% four times in five, though small ones can be far off."}, "notes": ["The gradients are for atoms at rest. Vzz is the tensor's principal value of largest size. A coupling is the size of eQVzz/h, for the isotope's tabulated quadrupole moment Q (Stone, IAEA, INDC(NDS)-0833, 2021). A site's number counts its element's sites in the structure's order.", "The remaining notes are on the crystal's structure and ground state.", "A real form can lie above another if it is made at high pressure or temperature. DFT can also misrank two forms, as r²SCAN puts rutile above anatase, and hcp Co above bcc.", "The gap in r²SCAN is typically 20 to 30% too narrow, by our tests."], "caution": "Some of these results are doubtful; see the notes after them.", "values": {"sites": {"K1": {"Vzz_1e21_V_per_m2": 2.03, "asymmetry": 0.19, "isotope": "39K", "quadrupole_coupling_size_MHz": 2.96, "highest_NQR_line_MHz": 1.49}, "K2": {"Vzz_1e21_V_per_m2": 1.34, "asymmetry": 0.88, "isotope": "39K", "quadrupole_coupling_size_MHz": 1.95, "highest_NQR_line_MHz": 1.09}, "Li1": {"Vzz_1e21_V_per_m2": -0.06, "asymmetry": 0.58, "Vzz_axis": "at 27° to its shortest bond (to O)", "isotope": "7Li", "quadrupole_coupling_size_MHz": 0.058, "highest_NQR_line_MHz": 0.031}, "Li2": {"Vzz_1e21_V_per_m2": 0.062, "asymmetry": 0.6, "Vzz_axis": "at 87° to its shortest bond (to O)", "isotope": "7Li", "quadrupole_coupling_size_MHz": 0.06, "highest_NQR_line_MHz": 0.032}, "P1": {"Vzz_1e21_V_per_m2": -8.08, "asymmetry": 0.5}, "P2": {"Vzz_1e21_V_per_m2": -8.69, "asymmetry": 0.5}, "P3": {"Vzz_1e21_V_per_m2": -8.25, "asymmetry": 0.47}, "P4": {"Vzz_1e21_V_per_m2": -8.21, "asymmetry": 0.57}, "O1": {"Vzz_1e21_V_per_m2": 7.58, "asymmetry": 0.14, "isotope": "17O", "quadrupole_coupling_size_MHz": 4.69, "highest_NQR_line_MHz": 1.4}, "O2": {"Vzz_1e21_V_per_m2": 7.7, "asymmetry": 0.17, "isotope": "17O", "quadrupole_coupling_size_MHz": 4.77, "highest_NQR_line_MHz": 1.42}, "O3": {"Vzz_1e21_V_per_m2": 12.5, "asymmetry": 0.48, "isotope": "17O", "quadrupole_coupling_size_MHz": 7.76, "highest_NQR_line_MHz": 2.24}, "O4": {"Vzz_1e21_V_per_m2": 7.73, "asymmetry": 0.23, "isotope": "17O", "quadrupole_coupling_size_MHz": 4.78, "highest_NQR_line_MHz": 1.42}, "O5": {"Vzz_1e21_V_per_m2": 7.68, "asymmetry": 0.2, "isotope": "17O", "quadrupole_coupling_size_MHz": 4.76, "highest_NQR_line_MHz": 1.42}, "O6": {"Vzz_1e21_V_per_m2": 12.8, "asymmetry": 0.47, "isotope": "17O", "quadrupole_coupling_size_MHz": 7.95, "highest_NQR_line_MHz": 2.29}, "O7": {"Vzz_1e21_V_per_m2": 13.4, "asymmetry": 0.51, "isotope": "17O", "quadrupole_coupling_size_MHz": 8.3, "highest_NQR_line_MHz": 2.38}, "O8": {"Vzz_1e21_V_per_m2": 12.5, "asymmetry": 0.63, "isotope": "17O", "quadrupole_coupling_size_MHz": 7.73, "highest_NQR_line_MHz": 2.18}, "O9": {"Vzz_1e21_V_per_m2": 7.79, "asymmetry": 0.23, "isotope": "17O", "quadrupole_coupling_size_MHz": 4.82, "highest_NQR_line_MHz": 1.43}, "O10": {"Vzz_1e21_V_per_m2": 7.85, "asymmetry": 0.12, "isotope": "17O", "quadrupole_coupling_size_MHz": 4.86, "highest_NQR_line_MHz": 1.45}, "O11": {"Vzz_1e21_V_per_m2": 7.81, "asymmetry": 0.19, "isotope": "17O", "quadrupole_coupling_size_MHz": 4.83, "highest_NQR_line_MHz": 1.44}, "O12": {"Vzz_1e21_V_per_m2": 7.9, "asymmetry": 0.09, "isotope": "17O", "quadrupole_coupling_size_MHz": 4.89, "highest_NQR_line_MHz": 1.46}}}, "structure": {"cell": {"a": 13.722, "b": 5.519, "c": 15.439, "beta": 108.45}, "sites": [["K", "4e", 0.1237, 0.1746, 0.3692], ["K", "4e", 0.3746, 0.163, 0.6396], ["Li", "4e", 0.0726, 0.1835, 0.1392], ["Li", "4e", 0.4297, 0.1933, 0.8894], ["P", "4e", 0.1416, 0.6473, 0.516], ["P", "4e", 0.1444, 0.6832, 0.1938], ["P", "4e", 0.3398, 0.669, 0.4801], ["P", "4e", 0.3558, 0.6886, 0.8073], ["O", "4e", 0.0719, 0.6949, 0.4222], ["O", "4e", 0.0963, 0.5976, 0.7181], ["O", "4e", 0.1133, 0.6648, 0.0837], ["O", "4e", 0.1223, 0.0594, 0.7241], ["O", "4e", 0.1519, 0.1029, 0.0542], ["O", "4e", 0.2536, 0.7445, 0.0236], ["O", "4e", 0.2667, 0.7191, 0.2181], ["O", "4e", 0.2981, 0.6862, 0.8837], ["O", "4e", 0.3332, 0.0967, 0.9613], ["O", "4e", 0.3833, 0.0651, 0.2926], ["O", "4e", 0.4365, 0.6198, 0.3291], ["O", "4e", 0.4363, 0.7184, 0.0383]], "relaxed_in": "r²SCAN", "starting_structure": "a measured one from the Crystallography Open Database"}, "ground_state": {"method": "r²SCAN", "program": "dft", "energy_above_hull_meV_per_atom": 9, "magnetic_order": "none"}, "notes_on_the_results": {"notes": ["Where the asymmetry is near 1, Vzz's sign and axis say little.", "The remaining notes are on the crystal's structure and ground state.", "The crystal lies 9 meV per atom above another structure of this formula, a measured one (COD 1008946) in space group C2/c."]}, "run_times": {"this_property": ["r²SCAN single point with electric field gradients (80 atoms, 40 k-points): 40 s on 16 vCPUs (Intel Xeon)."]}}